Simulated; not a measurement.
{"formula": "SrYIn", "space_group": "P4/nmm", "property": "electric field gradients and quadrupole couplings", "method": {"name": "r²SCAN", "program": "dft", "known_error": "In our tests on 74 crystals, 83 quadrupole couplings of various elements lay typically 10% from the measured ones, and within 25% four times in five, though small ones can be far off."}, "notes": ["The gradients are for atoms at rest. Vzz is the tensor's principal value of largest size. A coupling is the size of eQVzz/h, for the isotope's tabulated quadrupole moment Q (Stone, IAEA, INDC(NDS)-0833, 2021).", "Spin–orbit coupling is left out, which can move the gradients at and beside In. In our tests it moved some heavy elements' by next to nothing, and Bi's in Bi₂Se₃ by over half."], "caution": "Some of these results are doubtful; see the notes after them.", "values": {"sites": {"Sr": {"Vzz_1e21_V_per_m2": 0.41, "asymmetry": 0.0, "isotope": "87Sr", "quadrupole_coupling_size_MHz": 3.02, "highest_NQR_line_MHz": 0.503}, "Y": {"Vzz_1e21_V_per_m2": 2.81, "asymmetry": 0.0}, "In": {"Vzz_1e21_V_per_m2": 9.2, "asymmetry": 0.0, "Vzz_axis": "along c (towards a neighbouring Sr)", "isotope": "115In", "quadrupole_coupling_size_MHz": 172, "highest_NQR_line_MHz": 28.6}}}, "structure": {"origin_choice": 2, "cell": {"a": 5.206, "c": 7.993}, "sites": [["Sr", "2c", 0.25, 0.25, 0.3591], ["Y", "2a", 0.75, 0.25, 0], ["In", "2c", 0.25, 0.25, 0.78]], "relaxed_in": "r²SCAN", "starting_structure": "a calculated one from the Alexandria database"}, "ground_state": {"method": "r²SCAN", "program": "dft", "energy_above_hull_meV_per_atom": 47, "magnetic_order": "none"}, "notes_on_the_results": {"notes": ["By Löwdin's projections, In's p orbital along the axis of Vzz holds 0.89 electrons, and the two across it 1.00 each on average. These counts move charge from anions to cations, so they compare only between sites with like neighbours, and to about 0.03 electron. In our tests an imbalance of under 0.2 electron followed the gradient poorly.", "At Sr and Y, a coarser mesh of k-points may change the gradient by up to a quarter, or by 0.04 × 10²¹ V/m² where it is small."]}, "run_times": {"this_property": ["r²SCAN single point with electric field gradients (6 atoms, 1,694 k-points): 7 s on 16 vCPUs (AMD EPYC).", "r²SCAN single point with electric field gradients (6 atoms, 864 k-points): 25 s on 4 vCPUs (Intel Xeon).", "r²SCAN single point (6 atoms, 392 k-points): 24 s on 4 vCPUs (Intel Xeon).", "Together these used 5.1 vCPU-minutes."]}}